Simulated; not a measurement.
{"subject": "A step of wet etching: the Ge–O bond of Ge(OH)₃–OGe(OH)₃, attacked in water by Cl⁻, with 3 further water molecules", "context": "The cluster is a free molecule that stands for one site of GeO₂, with no lattice to hold it. The etchant is met in chloride baths. Clusters and etchants are crossed systematically, so this needn't be a workable etch, and one step's rate isn't a film's etch rate.", "cluster_smiles": "[OH][Ge]([OH])([OH])[O:2][Ge:1]([OH])([OH])[OH]", "etchant_smiles": "[Cl-:3]", "numbered_atoms": "1 is the centre, 2 leaves it, and 3 or an atom like it attacks. Protons on N, O, S and halogens are free to move, so the names are of the starting forms.", "total_charge": -1, "method": {"search": "A learned potential (OrbMol-v2), with a correction for the solvent that we fitted to DFT, searched at random for the complexes, intermediates and saddles, with protons passing directly or by way of the other molecules. It kept only paths on which the named etchant breaks the named bond, though a water may bind the centre too, and which leave the cluster's other bonds whole. So an attack by another of the molecules, on another bond or on a capping group may be faster. Most of that search ran on a quicker network that we taught to copy the potential, which then refined the lowest. All structures are closed shells, so no path by way of radicals, or of the solid's own electrons and holes, was searched.", "structures_and_vibrations": "B3LYP-D4 in PySCF, in a C-PCM continuum of water with SMD's radii (but at least 2 Å for metals), then converged the lowest candidates, followed each saddle downhill to both its ends by relaxations in short steps, and gave the vibrations, by differences of its forces. Its basis is def2-SVP on H to F, and def2-TZVP on heavier atoms without the main groups' f functions, with diffuse functions on N, chalcogens and halogens. Every structure, vibration and energy here is from DFT or beyond. ", "energies": "Final energies are single points by PySCF, in the def2-TZVPD basis with density fitting, in SMD's continuum of water at 25 °C, with SMD18's radii for Br and I and at least 2 Å for each metal. Elements past Kr have def2's scalar-relativistic core potentials, and there is no other relativity, no spin–orbit coupling and no counterpoise correction. The second continuum is C-PCM, with 1.2 times the van der Waals radii (1.32 Å for H, and at least 2.4 Å for metals) and no surface tensions. The values in a vacuum are on the same structures. There most ions with two or more negative charges don't bind their last electrons, which only the basis holds in. CCSD(T) is a composite estimate of its basis limit in a vacuum, with ωB97M-V's solvation energy added: Hartree–Fock in quadruple zeta, MP2's correlation extrapolated from triple and quadruple zeta (both by PySCF), and Psi4's DLPNO-CCSD(T) less its local MP2 in triple zeta, with its normal cut-offs, but for a tight one on pairs and looser ones on triples. The bases are jun-cc-pV(n+d)Z for H, B to F and Al to Cl, cc-pwCVnZ for the d block, and aug-cc-pwCVnZ less its highest diffuse shell for the heavier p block, with core potentials from Cu on. The d block's outer cores and the heavier p block's d shells are correlated, and other cores are frozen. On 14 small reactions of ours, the local approximation was 0.014 eV (0.6% of their mean size) from canonical CCSD(T) on average, and at most 0.04 eV (3%), and bound every complex a little too weakly.", "charges_and_bond_orders": "Charges, Wiberg's bond orders (both in intrinsic atomic orbitals) and frontier levels are ωB97M-V's in SMD. Atoms are numbered by their lines in that point's own structure, and angles are in degrees.", "free_energies": "A free energy adds to each method's energy the zero-point and thermal terms of a rigid rotor and harmonic oscillator, with Grimme's free-rotor entropy for soft modes, at 1 mol/L. Each state is the lowest arrangement that was found for it, with no symmetry number or entropy of conformers, so values are for one bond. Changes of conformer and of hydrogen bonds, the moves of protons away from an intermediate's centre or within the reactants' and products' complexes, and a metal's uptake of water are all taken to be fast.", "barriers_and_rates": "The barrier is the largest rise in free energy along the path, from the separate reactants, their complex, or any intermediate that is reached before that rise's top. B3LYP-D4, with estimated thermal terms, judges which minima off the path are so reached. But where such a minimum seemed deep enough to raise the barrier, and its way in lay within about 30 kJ/mol of that top, ωB97M-V at 25 °C settles it for all methods. Every method's barrier is along the path that is lowest by ωB97M-V, which needn't be its own lowest. Rates are Eyring's, with no tunnelling or recrossing. The continuum is that of pure water at 25 °C at every temperature, which is a rough stand-in for a hot or concentrated bath, and its own entropy is counted in the energy. Bringing molecules together costs a gas's entropy here, so a barrier from the separate reactants probably grows too fast with temperature, by roughly 15 kJ/mol in 100 K, and these rates give no reliable activation energy."}, "known_errors": "These calculations missed their check against measurements, in every method. On 31 measured rates of molecules in water, ωB97M-V's barriers are 13 kJ/mol (17%) off on average, which is over a hundredfold in rate. It orders 49 of 53 clearly different pairs of molecules' rates rightly, but its differences are about as far off as the measured ones are large. Against 19 etch rates of Si, Ge and their compounds, each taken as one site's barrier, it's 27 kJ/mol (30%) off, and orders only 16 of 21 clear pairs rightly, so it doesn't predict selectivities. Its 22 activation energies are 30 kJ/mol (51%) too low on average. No molecule tested an oxidation, fluoride's attack on Si, or any bond of Si or Ge but Si–O, and nothing tested HfO₂, ZrO₂, a low-k film or any III–V compound but AlN. In our own tests, three new searches in place of the one, with an earlier and less thorough way of following them up, moved 102 barriers by 4 kJ/mol (6%) on average, 13 of them by over 10, and by at most 26. Converging and vibrating the structures again in a triple-zeta basis on every atom moved 21 smaller cases' barriers by 1.2 kJ/mol (1.4%) on average, and by at most 4. The forces leave out the grid's response. Adding it, on a finer grid, moved 34 structures' free energies by 0.3 kJ/mol on average (0.4% of a typical barrier), and by at most 3.", "separate_reactants": {"about": "The zero of every level is the cluster alone at 1 mol/L, and the etchant together with its waters at 1 mol/L, each in the continuum. The etchant's waters are arranged as in a further search, for forms with fewer hydrogen bonds, whose softer vibrations lower the free energy. ", "cluster": {"centre": "Ge6", "centre's_charge": 1.8, "centre's_neighbours": [{"atoms": "Ge6–O5", "group": "O(Ge), which leaves", "length_ang": 1.78, "bond_order": 0.73, "charge": -0.94, "hydrogen_bonds_accepted": 0}, {"atoms": "Ge6–O7", "group": "OH", "length_ang": 1.769, "bond_order": 0.79, "charge": -0.87, "hydrogen_bonds_accepted": 0, "angle_from_the_leaving_atom": 110}, {"atoms": "Ge6–O8", "group": "OH", "length_ang": 1.774, "bond_order": 0.78, "charge": -0.88, "hydrogen_bonds_accepted": 0, "angle_from_the_leaving_atom": 110}, {"atoms": "Ge6–O9", "group": "OH", "length_ang": 1.768, "bond_order": 0.79, "charge": -0.87, "hydrogen_bonds_accepted": 0, "angle_from_the_leaving_atom": 111}], "highest_filled_eV": -11.494, "lowest_empty_eV": 0.254}, "etchant_with_its_waters": {"molecules": "Cl⁻ + 3 H₂O", "highest_filled_eV": -9.739, "imaginary_modes_counted_as_real_per_cm": ["16i"]}}, "mechanism": "associative: the centre takes a new group, and the bond breaks afterwards", "lowest_path_found": [{"point": "the reactants' complex", "molecules": "Ge₂H₆O₇ + Cl⁻ + 3 H₂O", "free_energy_at_25_C_kJ_per_mol": {"ωB97M-V": 10.1, "PBE0-D3(BJ)": 0.1, "r²SCAN-D4": -3.0, "LC-ωPBE-D3(BJ)": 12.7, "ωB97M-V in C-PCM": 1.1}, "energy_without_thermal_terms_by_ωB97M-V_kJ_per_mol": -75.2, "centre": "Ge6", "centre's_charge": 1.78, "centre's_neighbours": [{"atoms": "Ge6–O5", "group": "O(Ge), which leaves", "length_ang": 1.772, "bond_order": 0.74, "charge": -0.94, "hydrogen_bonds_accepted": 0}, {"atoms": "Ge6–O7", "group": "OH", "length_ang": 1.771, "bond_order": 0.79, "charge": -0.87, "hydrogen_bonds_accepted": 0, "angle_from_the_leaving_atom": 103}, {"atoms": "Ge6–O8", "group": "OH", "length_ang": 1.776, "bond_order": 0.76, "charge": -0.86, "hydrogen_bonds_accepted": 1, "angle_from_the_leaving_atom": 112}, {"atoms": "Ge6–O9", "group": "OH", "length_ang": 1.768, "bond_order": 0.8, "charge": -0.88, "hydrogen_bonds_accepted": 0, "angle_from_the_leaving_atom": 111}]}, {"point": "saddle 1", "what": "Between the two ends of its descents, Ge6–Cl10 forms.", "unstable_mode_per_cm": "85i", "that_mode_mostly_changes": ["Ge6–Cl10"], "free_energy_at_25_C_kJ_per_mol": {"ωB97M-V": 34.5, "PBE0-D3(BJ)": 33.0, "r²SCAN-D4": 27.5, "LC-ωPBE-D3(BJ)": 42.1, "ωB97M-V in C-PCM": 17.1}, "energy_without_thermal_terms_by_ωB97M-V_kJ_per_mol": -51.5, "centre": "Ge6", "centre's_charge": 1.71, "centre's_neighbours": [{"atoms": "Ge6–O5", "group": "O(Ge), which leaves", "length_ang": 1.791, "bond_order": 0.71, "charge": -0.95, "hydrogen_bonds_accepted": 0}, {"atoms": "Ge6–O7", "group": "OH", "length_ang": 1.787, "bond_order": 0.74, "charge": -0.83, "hydrogen_bonds_accepted": 1, "angle_from_the_leaving_atom": 101}, {"atoms": "Ge6–O8", "group": "OH", "length_ang": 1.798, "bond_order": 0.71, "charge": -0.82, "hydrogen_bonds_accepted": 2, "angle_from_the_leaving_atom": 99}, {"atoms": "Ge6–O9", "group": "OH", "length_ang": 1.779, "bond_order": 0.77, "charge": -0.86, "hydrogen_bonds_accepted": 0, "angle_from_the_leaving_atom": 102}, {"atoms": "Ge6–Cl10", "group": "Cl", "length_ang": 2.887, "bond_order": 0.22, "charge": -0.76, "hydrogen_bonds_accepted": 0, "angle_from_the_leaving_atom": 174}]}, {"point": "intermediate 1", "what": "an adduct", "molecules": "Ge₂H₆O₇Cl⁻ + 3 H₂O", "free_energy_at_25_C_kJ_per_mol": {"ωB97M-V": 27.0, "PBE0-D3(BJ)": 25.0, "r²SCAN-D4": 16.0, "LC-ωPBE-D3(BJ)": 35.6, "ωB97M-V in C-PCM": 11.6}, "energy_without_thermal_terms_by_ωB97M-V_kJ_per_mol": -64.1, "centre": "Ge6", "centre's_charge": 1.64, "centre's_neighbours": [{"atoms": "Ge6–O5", "group": "O(Ge), which leaves", "length_ang": 1.838, "bond_order": 0.61, "charge": -0.94, "hydrogen_bonds_accepted": 1}, {"atoms": "Ge6–O7", "group": "OH", "length_ang": 1.806, "bond_order": 0.71, "charge": -0.85, "hydrogen_bonds_accepted": 1, "angle_from_the_leaving_atom": 94}, {"atoms": "Ge6–O8", "group": "OH", "length_ang": 1.804, "bond_order": 0.71, "charge": -0.84, "hydrogen_bonds_accepted": 1, "angle_from_the_leaving_atom": 94}, {"atoms": "Ge6–O9", "group": "OH", "length_ang": 1.793, "bond_order": 0.75, "charge": -0.87, "hydrogen_bonds_accepted": 0, "angle_from_the_leaving_atom": 92}, {"atoms": "Ge6–Cl10", "group": "Cl", "length_ang": 2.527, "bond_order": 0.44, "charge": -0.62, "hydrogen_bonds_accepted": 0, "angle_from_the_leaving_atom": 179}]}, {"point": "saddle 2", "what": "Between the two ends of its descents, Ge6–O5 breaks.", "unstable_mode_per_cm": "75i", "that_mode_mostly_changes": ["O5–Ge6"], "free_energy_at_25_C_kJ_per_mol": {"ωB97M-V": 81.5, "PBE0-D3(BJ)": 74.3, "r²SCAN-D4": 65.8, "LC-ωPBE-D3(BJ)": 85.6, "ωB97M-V in C-PCM": 74.7}, "energy_without_thermal_terms_by_ωB97M-V_kJ_per_mol": 1.2, "centre": "Ge6", "centre's_charge": 1.59, "centre's_neighbours": [{"atoms": "Ge6–O5", "group": "O(Ge), which leaves", "length_ang": 2.649, "bond_order": 0.12, "charge": -0.97, "hydrogen_bonds_accepted": 2}, {"atoms": "Ge6–O7", "group": "OH", "length_ang": 1.772, "bond_order": 0.79, "charge": -0.88, "hydrogen_bonds_accepted": 0, "angle_from_the_leaving_atom": 86}, {"atoms": "Ge6–O8", "group": "OH", "length_ang": 1.783, "bond_order": 0.77, "charge": -0.87, "hydrogen_bonds_accepted": 0, "angle_from_the_leaving_atom": 72}, {"atoms": "Ge6–O9", "group": "OH", "length_ang": 1.771, "bond_order": 0.79, "charge": -0.88, "hydrogen_bonds_accepted": 0, "angle_from_the_leaving_atom": 84}, {"atoms": "Ge6–Cl10", "group": "Cl", "length_ang": 2.204, "bond_order": 0.79, "charge": -0.4, "hydrogen_bonds_accepted": 0, "angle_from_the_leaving_atom": 170}]}, {"point": "the products' complex", "molecules": "GeH₄O₄Cl⁻ + GeH₄O₄ + 2 H₂O", "free_energy_at_25_C_kJ_per_mol": {"ωB97M-V": 32.0, "PBE0-D3(BJ)": 27.3, "r²SCAN-D4": 19.5, "LC-ωPBE-D3(BJ)": 39.1, "ωB97M-V in C-PCM": 18.1}, "energy_without_thermal_terms_by_ωB97M-V_kJ_per_mol": -53.6, "centre": "Ge6", "centre's_charge": 1.66, "centre's_neighbours": [{"atoms": "Ge6–O5", "group": "OH(Ge), which leaves", "length_ang": 5.553, "bond_order": 0, "charge": -0.9, "hydrogen_bonds_accepted": 0}, {"atoms": "Ge6–O7", "group": "OH", "length_ang": 1.798, "bond_order": 0.71, "charge": -0.83, "hydrogen_bonds_accepted": 1}, {"atoms": "Ge6–O8", "group": "OH", "length_ang": 1.804, "bond_order": 0.71, "charge": -0.84, "hydrogen_bonds_accepted": 1}, {"atoms": "Ge6–O9", "group": "OH", "length_ang": 1.794, "bond_order": 0.75, "charge": -0.87, "hydrogen_bonds_accepted": 0}, {"atoms": "Ge6–Cl10", "group": "Cl", "length_ang": 2.578, "bond_order": 0.4, "charge": -0.65, "hydrogen_bonds_accepted": 0}, {"atoms": "Ge6–O13", "group": "OH", "length_ang": 1.83, "bond_order": 0.64, "charge": -0.85, "hydrogen_bonds_accepted": 1}], "imaginary_modes_counted_as_real_per_cm": ["13i"]}], "barrier": {"at_25_C_kJ_per_mol": {"ωB97M-V": 81.5, "PBE0-D3(BJ)": 74.3, "r²SCAN-D4": 68.7, "LC-ωPBE-D3(BJ)": 85.6, "ωB97M-V in C-PCM": 74.7}, "range_over_the_methods_kJ_per_mol": 16.9, "that_range_as_percent_of_ωB97M-V's_barrier": 21, "by_ωB97M-V_it_runs": "from the separate reactants to saddle 2", "its_parts_by_ωB97M-V_kJ_per_mol": {"energy_in_a_vacuum": -94.9, "the_continuum": 96.1, "zero_point_energy": 15.9, "thermal_enthalpy": -8.5, "minus_T_times_entropy": 72.7}, "the_same_rise_by_the_structures'_B3LYP-D4_kJ_per_mol": 61.6}, "rates": [{"celsius": 25, "barrier_by_ωB97M-V_kJ_per_mol": 81.5, "log10_of_the_rate_per_second_with_1_mol_per_L_of_etchant": {"ωB97M-V": -1.5, "PBE0-D3(BJ)": -0.2, "r²SCAN-D4": 0.8, "LC-ωPBE-D3(BJ)": -2.2, "ωB97M-V in C-PCM": -0.3}, "log10_of_the_dilute_rate_constant_from_the_separate_reactants_by_ωB97M-V_L_per_mol_s": -1.5}, {"celsius": 80, "barrier_by_ωB97M-V_kJ_per_mol": 94.7, "log10_of_the_rate_per_second_with_1_mol_per_L_of_etchant": {"ωB97M-V": -1.1, "PBE0-D3(BJ)": -0.1, "r²SCAN-D4": 1.2, "LC-ωPBE-D3(BJ)": -1.7, "ωB97M-V in C-PCM": -0.1}}], "net_reaction": {"about": "That bond's reaction with the neutral reagent, between separate molecules in the continuum with no explicit water, each at 1 mol/L but for water, which is pure. Against eight measured equilibria, ωB97M-V's net reactions are 28 kJ/mol (109%) too favourable for the four in which HF replaces a borate's OH, and 6 (47%) off on average for the rest.", "smiles": "Cl + [OH][Ge]([OH])([OH])[O][Ge]([OH])([OH])[OH] >> [OH][Ge]([OH])([OH])[Cl] + [OH][Ge]([OH])([OH])[OH]", "free_energy_at_25_C_kJ_per_mol": {"ωB97M-V": -33.8, "PBE0-D3(BJ)": -38.5, "r²SCAN-D4": -35.3, "LC-ωPBE-D3(BJ)": -31.8, "CCSD(T)": -31.5, "ωB97M-V in C-PCM": -25.5}, "energy_without_thermal_terms_by_ωB97M-V_kJ_per_mol": -27.5}, "other_saddles_or_held_points": {"about": "These are the structures' own B3LYP-D4 energies, with no thermal terms, above the reactants' complex. None is on the paths above.", "list": [{"between": ["the reactants' complex", "an adduct"], "is_a_saddle": true, "energy_kJ_per_mol": 80.0, "changing_bonds_ang": ["O–H 1.59", "O–H 1.02", "O–H 1.21", "O–H 1.21", "O–H 1.02", "O–H 1.56"]}, {"between": ["intermediate 1", "an adduct"], "is_a_saddle": true, "energy_kJ_per_mol": 87.6, "changing_bonds_ang": ["O–H 1.23", "O–H 1.19"]}, {"between": ["the products' complex", "an adduct"], "is_a_saddle": true, "energy_kJ_per_mol": 91.3, "changing_bonds_ang": ["O–H 1.23", "O–Ge 2.14", "O–H 1.20"]}, {"between": ["the reactants' complex", "an adduct"], "is_a_saddle": true, "energy_kJ_per_mol": 95.6, "changing_bonds_ang": ["O–H 1.18", "Ge–Cl 2.44", "O–H 1.24"]}]}, "starts_in_the_search": 9337, "series": ["Ge–OGe(OH)₃, with OH or F on the centre, in which what changes is the number of F groups on the centre", "Ge(OH)₃ bound to a bridge or a halogen, in which what changes is the group that leaves", "M(OH)₃–OM(OH)₃, in which what changes is the element M", "Ge(OH)₃–OGe(OH)₃ with each etchant"], "structures_ang": {"the separate cluster": ["O -1.713 0.677 0.645", "Ge -0.489 -0.357 1.429", "O 0.066 0.239 2.997", "O -1.063 -1.975 1.843", "O 0.837 -0.387 0.258", "Ge 0.955 0.186 -1.424", "O 2.352 1.255 -1.607", "O -0.570 0.955 -1.904", "O 1.410 -1.136 -2.508", "H -2.595 0.633 1.051", "H 0.411 1.146 2.950", "H -1.401 -2.460 1.071", "H 2.268 2.072 -1.087", "H -1.192 0.974 -1.143", "H 0.725 -1.821 -2.571"], "the reactants' complex": ["O 1.597 -0.151 -1.299", "Ge 1.846 0.472 0.340", "O 3.001 1.813 0.204", "O 2.540 -0.790 1.353", "O 0.347 1.138 1.025", "Ge -1.310 0.534 1.196", "O -1.711 0.938 2.873", "O -1.387 -1.228 0.984", "O -2.412 1.413 0.131", "Cl -2.474 0.496 -2.839", "O 0.418 1.684 -2.841", "O -0.689 -1.759 -1.523", "O 0.675 -2.498 2.277", "H 1.212 0.546 -1.906", "H 3.155 2.261 1.053", "H 0.552 -2.424 3.236", "H -2.653 0.814 3.075", "H -1.169 -1.488 0.037", "H -2.406 1.094 -0.809", "H -0.511 1.354 -2.908", "H 0.739 1.720 -3.755", "H -1.267 -1.132 -2.016", "H 0.179 -1.296 -1.485", "H -0.132 -2.087 1.881", "H 1.859 -1.425 1.715"], "saddle 1": ["O 0.096 -2.145 0.230", "Ge -1.144 -1.075 0.943", "O -1.120 -1.129 2.705", "O -2.762 -1.638 0.509", "O -0.859 0.587 0.383", "Ge 0.031 1.188 -1.050", "O -1.211 0.998 -2.320", "O 1.401 0.024 -1.056", "O 0.414 2.858 -0.572", "Cl 1.471 1.889 -3.452", "O 2.837 -0.060 1.332", "O -2.960 -1.148 -2.162", "O 1.221 -0.082 3.537", "H 0.728 -1.615 -0.298", "H -0.266 -0.750 3.055", "H -2.902 -1.519 -0.468", "H -0.796 1.215 -3.177", "H 1.929 0.177 -1.864", "H 0.083 3.018 0.328", "H 3.460 0.682 1.333", "H 2.363 0.006 0.472", "H -2.582 -1.879 -2.675", "H -2.320 -0.406 -2.270", "H 1.092 0.841 3.806", "H 1.797 -0.036 2.731"], "intermediate 1": ["O 1.145 -2.894 0.445", "Ge 1.354 -1.193 -0.025", "O 2.421 -1.208 -1.438", "O 2.123 -0.286 1.295", "O -0.209 -0.470 -0.441", "Ge -1.873 -0.810 0.260", "O -1.612 -2.596 0.323", "O -1.583 0.146 1.762", "O -2.680 -0.046 -1.148", "Cl -4.183 -1.261 1.181", "O 0.369 2.123 -1.034", "O 2.777 1.402 -2.160", "O 0.548 1.900 1.798", "H 0.178 -3.069 0.501", "H 2.630 -0.280 -1.725", "H 1.596 0.527 1.522", "H -2.364 -3.041 0.747", "H -2.380 0.168 2.316", "H -3.643 -0.078 -1.026", "H 0.026 1.202 -0.912", "H -0.301 2.593 -1.552", "H 3.481 1.833 -1.651", "H 1.936 1.763 -1.788", "H -0.264 1.348 1.873", "H 0.509 2.227 0.876"], "saddle 2": ["O -1.164 2.508 0.606", "Ge -0.453 1.448 -0.629", "O 1.078 2.268 -1.130", "O -1.605 1.518 -2.006", "O -0.017 -0.143 -0.121", "Ge 2.492 -0.926 0.207", "O 2.872 0.213 -1.096", "O 1.897 -0.270 1.755", "O 1.861 -2.495 -0.321", "Cl 4.509 -1.547 0.840", "O -0.438 -2.135 -1.767", "O -1.625 -1.306 1.636", "O -2.740 1.083 2.315", "H -1.770 2.011 1.217", "H 0.976 2.848 -1.902", "H -1.397 0.855 -2.684", "H 2.243 0.976 -1.152", "H 0.976 -0.003 1.553", "H 1.054 -2.424 -0.892", "H -0.395 -1.293 -1.222", "H -0.234 -1.862 -2.674", "H -1.002 -0.894 0.965", "H -1.049 -1.662 2.329", "H -3.670 1.064 2.043", "H -2.398 0.169 2.130"], "the products' complex": ["O 3.312 -0.799 -2.540", "Ge 2.164 -0.108 -1.373", "O 2.428 -1.095 0.071", "O 0.480 -0.229 -1.932", "O 2.599 1.599 -1.194", "Ge -1.462 -1.320 1.219", "O 0.241 -0.928 1.644", "O -2.550 0.003 0.651", "O -2.206 -2.871 1.729", "Cl -2.019 -0.478 3.590", "O 0.787 2.859 0.389", "O -1.239 1.779 -1.050", "O -0.964 -1.896 -0.446", "H 3.403 -0.257 -3.341", "H 1.645 -1.052 0.679", "H -0.625 1.142 -1.482", "H 0.294 -0.543 2.534", "H -2.935 0.457 1.419", "H -2.563 -2.779 2.628", "H -0.027 2.549 -0.089", "H -0.044 -0.900 -1.404", "H 1.963 2.093 -0.608", "H 0.790 3.823 0.294", "H -1.712 -2.257 -0.946", "H -1.760 1.208 -0.442"]}, "run_times": ["search by a learned potential (OrbMol-v2) plus a model of solvation (25 atoms): 817 s on 32 vCPUs (AMD EPYC).", "convergence of saddles, with the descents to their ends, by B3LYP-D4 in C-PCM water, in PySCF, 8 runs (25 atoms): 777 to 1,238 s each on 16 vCPUs (AMD EPYC, Intel Xeon).", "relaxation of the lowest candidates by B3LYP-D4 in C-PCM water, in PySCF, 3 runs (25 atoms): 387 to 608 s each on 16 vCPUs (AMD EPYC, Intel Xeon).", "vibrations by B3LYP-D4 in C-PCM water, in PySCF, 5 runs (25 atoms): 594 to 1,128 s each on 32 vCPUs (AMD EPYC, Intel Xeon).", "def2-TZVPD single points in PySCF, in four functionals in SMD water, and in ωB97M-V also in C-PCM and a vacuum, 8 runs (25 atoms): 612 to 909 s each on 8 vCPUs (AMD EPYC, Intel Xeon).", "search by a learned potential (OrbMol-v2) plus a model of solvation, 2 runs (10 to 15 atoms): 130 to 190 s each on 16 vCPUs (AMD EPYC).", "relaxation of the lowest candidates by B3LYP-D4 in C-PCM water, in PySCF (15 atoms): 366 s on 8 vCPUs (Intel Xeon).", "vibrations by B3LYP-D4 in C-PCM water, in PySCF (15 atoms): 256 s on 16 vCPUs (AMD EPYC).", "relaxation of the lowest candidates by B3LYP-D4 in C-PCM water, in PySCF, 4 runs (2 to 10 atoms): 16 to 97 s each on 4 vCPUs (AMD EPYC, Intel Xeon).", "vibrations by B3LYP-D4 in C-PCM water, in PySCF, 4 runs (2 to 10 atoms): 7 to 132 s each on 4 vCPUs (AMD EPYC).", "search by a learned potential (OrbMol-v2) plus a model of solvation, 3 runs (2 to 9 atoms): 9 to 198 s each on 4 vCPUs (AMD EPYC, Intel Xeon).", "def2-TZVPD single points in PySCF, in four functionals in SMD water, and in ωB97M-V also in C-PCM and a vacuum, 5 runs (2 to 15 atoms): 9 to 336 s each on 4 vCPUs (AMD EPYC, Intel Xeon)."]}